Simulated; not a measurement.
{"formula": "Cs2Mg2SnTe4", "space_group": "C2/m", "property": "electric field gradients and quadrupole couplings", "method": {"name": "r²SCAN+rVV10", "program": "dft", "known_error": "In our tests on 74 crystals, 83 quadrupole couplings of various elements lay typically 10% from the measured ones, and within 25% four times in five, though small ones can be far off."}, "notes": ["The gradients are for atoms at rest. Vzz is the tensor's principal value of largest size. A coupling is the size of eQVzz/h, for the isotope's tabulated quadrupole moment Q (Stone, IAEA, INDC(NDS)-0833, 2021). A site's number counts its element's sites in the structure's order.", "Spin–orbit coupling is left out, which can move the gradients at and beside Sn and Te. In our tests it moved some heavy elements' by next to nothing, and Bi's in Bi₂Se₃ by over half.", "The remaining notes are on the crystal's structure and ground state.", "The gap in r²SCAN+rVV10 is typically 20 to 30% too narrow, by our tests."], "caution": "Some of these results are doubtful; see the notes after them.", "structure": {"cell": {"a": 17.192, "b": 4.647, "c": 8.923, "beta": 108.39}, "sites": [["Cs", "4i", 0.1273, 0, 0.5418], ["Mg", "4i", 0.3293, 0, 0.0217], ["Sn", "2a", 0, 0, 0], ["Te", "4i", 0.2029, 0, 0.1698], ["Te", "4i", 0.4819, 0, 0.2369]], "relaxed_in": "r²SCAN+rVV10", "starting_structure": "a calculated one from the Alexandria database"}, "values": {"sites": {"Cs": {"Vzz_1e21_V_per_m2": -3.83, "asymmetry": 0.26, "isotope": "133Cs", "quadrupole_coupling_size_MHz": 0.318, "highest_NQR_line_MHz": 0.068}, "Mg": {"Vzz_1e21_V_per_m2": -0.94, "asymmetry": 0.62, "Vzz_axis": "towards a neighbouring Te", "isotope": "25Mg", "quadrupole_coupling_size_MHz": 4.54, "highest_NQR_line_MHz": 1.28}, "Sn": {"Vzz_1e21_V_per_m2": 12.1, "asymmetry": 0.06}, "Te1": {"Vzz_1e21_V_per_m2": -5.27, "asymmetry": 0.95}, "Te2": {"Vzz_1e21_V_per_m2": -3.8, "asymmetry": 0.32}}}, "ground_state": {"method": "r²SCAN+rVV10", "program": "dft", "energy_above_hull_meV_per_atom": 34, "magnetic_order": "none"}, "notes_on_the_results": {"notes": ["Where the asymmetry is near 1, Vzz's sign and axis say little."]}, "run_times": {"this_property": ["r²SCAN+rVV10 single point with electric field gradients (9 atoms, 135 k-points): 6 s on 16 vCPUs (AMD EPYC)."]}}